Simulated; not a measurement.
{"title": "A matched pair for the selective deposition of Ru: RuO₄, with no inhibitor, on Cl-terminated Si and on SiO₂", "precursor": "RuO₄ [ruthenium tetroxide]", "series": ["Selective deposition: RuO₄ [ruthenium tetroxide], with no inhibitor, on two surfaces. The first is each member in turn, and the second is amorphous SiO₂ with 4.1 OH per nm²", "Selective deposition: each precursor, with no inhibitor, on two surfaces. The first is Si(100)-(2×1), with one Cl on each dimer atom, and the second is amorphous SiO₂ with 4.1 OH per nm²"], "method": "Plane-wave PAW DFT, on periodic slabs. Learned potentials quenched any glass and proposed the poses and paths, and r²SCAN+rVV10 refined the lowest, so it gives the structures, bond lengths and charges. The other functionals' energies are single points on those structures, with hybrids only where the slab has a gap. A lower pose or path may exist, and only a few sorts of first reaction were searched.", "known_errors": "Such calculations failed our test of whether they predict a measured selectivity. A kinetic rule, which we fixed beforehand, turned their energies into a call of growth on one surface, on the other, or with no selectivity. It was right for 22 of 50 published cases (44%), where always saying “no selectivity” is right for 25. Of the 25 selective cases it got 6 and had 3 backwards, and it called 9 of the other 25 selective. Where all the functionals agreed it was right for 19 of 38. On 24 further cases it got 11, as does that same guess. This tests the slabs, the energies and that rule together, and says nothing of any one energy's accuracy. The simpler comparisons of rates that are given here weren't tested themselves, and neither they nor the methods' agreement should be read as a forecast of whether or where a film grows. Each surface is one small, ideal patch, which is taken to stay as it is. A rate is that of the most reactive site that was found, however scarce, so a face with few such sites can seem as reactive as one with many. Steps, grain boundaries, dirt, later reactions, the precursor's decomposition in the gas and the growth of nuclei are left out, so a ratio of first steps' rates isn't a film's selectivity. This method's transition states missed our check against measurements: r²SCAN+rVV10 put 18 of 19, mostly of small molecules on silicon and metals, lower against the gas than experiments do, and was off by 0.38 eV on average (76% of their mean size, or 3.7 decades in a rate at 250 °C), and rev-vdW-DF2 by 0.30 eV (59%). A second check judged r²SCAN+rVV10's mean errors by pass marks that we fixed beforehand. Its measurements are mostly of small molecules, and its desorptions mostly of weakly bound ones, near 200 K. The 55 free-energy barriers to desorption from metals were 22% off, mostly too high, which passes, but is no better than guessing one value for all (rev-vdW-DF2 was 30% off, mostly too low, and misses). Without Au and Ag r²SCAN+rVV10's error is 32%, which would miss. The 31 on bare oxides and graphite were 18% off, which passes (rev-vdW-DF2 was 29% off, and misses). The 20 prefactors of desorption were 1.5 decades off, mostly too high, which only just passes, but is no better than guessing one value for all. The 16 free-energy barriers to a first reaction on metals were 26% off, mostly too low, which misses (rev-vdW-DF2 was 26% off, mostly too low, and misses). The 14 free-energy barriers to a layer's decomposition on metals were 51% off, mostly too high, which misses, and is no better than guessing one value for all (rev-vdW-DF2 was 50% off, and misses). The worst was four times too high, in a perfect layer that left its fragments no free site, and 3 more layers gave no value. The 10 chances that a precursor reacts at a collision were 4.2 decades off, too high in 8, which misses, and is no better than guessing one value for all (rev-vdW-DF2 was 4.0 decades off, too high in 8, and misses). About half of those references are our estimates from the dose that saturates a face, whereas the calculation is for its best site. The 12 chances that H₂ or CH₄ reacts at a collision with a metal were 1.6 decades off, too high in 12, which passes (rev-vdW-DF2 was 1.0 decades off, too high in 10, and passes). The 43 full layers' densities were 27% off, which misses. On metals the outcome was right for 42 of 43 molecules that react on heating, and 18 of 27 that leave whole, which misses. Another 5 of its slowest cases hadn't ended. No rate was checked for a precursor of Mo, Ru or Hf, on a native oxide, or for any precursor on a layer. The SiO₂ slab isn't in its lowest form. The values here count from the slab as it was prepared, unless they say otherwise.", "definitions": "Energies are electronic ones, in eV, with no zero-point term. A binding energy, a top and a reaction energy count from the surface and the molecule apart, and are negative where they lie lower. A reaction's top is its highest saddle, or what stands in for one, and its products may lie higher still. Its barrier is that top above the whole molecule's bound state, as it's given. No barrier was searched between that state and the gas or a path's start, so the desorption barrier is taken as the binding's size. A reaction's values are those of the site where its path was followed, and its product may lie lower at another. A table of the fastest reaction's rates takes each method's own fastest at each temperature. A star marks what is bound to the surface, and ·H a molecule or ligand that has taken up a hydrogen.", "rates": {"about": "Rates are by transition-state theory, from each named method's energies on r²SCAN+rVV10's structures, with a value for each temperature. The spread is the range of the methods' logarithms. rev-vdW-DF2 and optB88-vdW are close kin, so their agreement shows little. Gases are ideal, with their translation, rigid rotation, symmetry number and spin. Calculated vibrations are r²SCAN+rVV10's harmonic ones, of the whole molecule and of the surface's light atoms that it engages. A small imaginary one counts as real, and any under 50 cm⁻¹ is raised to that. Every site is taken to cover 0.2 nm², to match the calculated one, to ignore its neighbours and to trap each molecule that strikes it while it's empty. Desorption follows from that by detailed balance. “At once” marks a constant over kT/h, about 10¹³ s⁻¹, where this theory fails and no spread is given. A reaction's rate is how fast an unreacted site is converted for good, if that were its only reaction. A product can fall back until its by-product leaves, or until a further step uses it up, which is assumed to take a second. Only the time that a site spends unreacted is counted, so a rate can exceed that step's. The rate includes the wait for a molecule, so it can't exceed the collisions, and methods that all reach that limit may still differ on the barrier. Tunnelling, other conformers and a weakly bound molecule's free gliding are left out, so the spread isn't the whole error. These are single steps on an ideal face, and not rates of growth.", "celsius": [150, 250, 350], "pressures_Pa": {"precursor": 10}}, "surfaces": {"Cl-terminated Si": {"is": "Si(100)-(2×1), with one Cl on each dimer atom", "slab's_band_edges_from_the_vacuum_eV": {"r²SCAN+rVV10": {"highest_filled": -6.22, "lowest_empty": -4.71}}}, "SiO₂": {"is": "amorphous SiO₂ with 4.1 OH per nm²", "note": "This is one patch of 1.5 nm² of one glass, whose sites differ from each other and from other patches'. It has strained small rings, and hollows about 5 Å deep.", "slab's_band_edges_from_the_vacuum_eV": {"r²SCAN+rVV10": {"highest_filled": -8.15, "lowest_empty": -1.93}, "HSE06-D3(BJ)": {"highest_filled": -9.09, "lowest_empty": -1.75}}}}, "precursor_on_the_clean_surfaces": {"SiO₂": {"cell": "1.45 nm², 101 atoms before the gas, 1×1 k-points and 540 eV", "whole_molecule": {"held_by": "no bond or hydrogen bond, going by distances", "shortest_distances_Å": {"its Ru to the face's O": 3.24}, "bader_charge_of_the_bound_molecule_e": -0.02, "binding_energy_eV": {"r²SCAN+rVV10": -0.64, "rev-vdW-DF2": -0.49, "optB88-vdW": -0.7, "HSE06-D3(BJ)": -0.7, "ωB97M-V": -0.62, "spread": "0.21 eV (33%)"}, "vibrations": "calculated", "desorption": {"log10_prefactor_per_second_at_250_C": 15.2, "log10_rate_constant_per_second": {"r²SCAN+rVV10": [8.9, 10.1, 10.9], "rev-vdW-DF2": [10.6, 11.5, 12.1], "optB88-vdW": [8.2, 9.5, 10.4], "HSE06-D3(BJ)": [8.2, 9.6, 10.5], "ωB97M-V": [9.1, 10.3, 11.1], "spread": [2.4, 2.0, 1.7]}}}, "fastest_reaction_by_r²SCAN+rVV10_at_250_C": {"equation": "O–H* + RuO₄ → O–RuO₃(OH)*", "doubts": ["Some of these results are doubtful; see the notes after them."], "sort": "addition of the face's O–H to its oxo ligand", "lengths_at_its_top_Å": {"O–H, parting": 1.39, "H–O, forming": 1.07, "Ru–O, forming": 2.22}, "bader_charge_of_the_gas's_atoms_at_its_end_e": -0.1, "barrier_eV": {"r²SCAN+rVV10": 1.28, "rev-vdW-DF2": 1.2, "optB88-vdW": 1.24, "HSE06-D3(BJ)": 1.5, "ωB97M-V": 1.59, "spread": "0.39 eV (30%)"}, "vibrations": "calculated", "log10_prefactor_per_second_at_250_C": 11.0, "notes_on_the_results": {"doubts": ["By r²SCAN+rVV10 at 250 °C its product mostly falls back, so its rate rests on the assumed further step, and would be higher if that is quicker."]}}}}, "run_times": {"about": "Measured hours of all the calculations that this pair draws on, most of which other records share. A card is a GPU.", "programs": ["dft", "dft", "PET-MAD-S 1.6.0", "simple-dftd3 1.7"], "r²SCAN+rVV10": {"core_hours": 178.08}, "rev-vdW-DF2": {"core_hours": 9.77}, "optB88-vdW": {"core_hours": 5.42}, "HSE06-D3(BJ)": {"core_hours": 47.84, "card_hours": 0.03}, "ωB97M-V": {"core_hours": 39.43, "card_hours": 0.05}, "searches, and other runs": {"core_hours": 80.63, "card_hours": 0.11}}}